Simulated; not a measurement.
{"formula": "Cs3TaTe4", "space_group": "I-43m", "property": "band gap", "method": {"name": "HSE06, without phonons or spin–orbit coupling, but for the values that name the coupling", "program": "dft", "known_error": "In our tests on 150 semiconductors to which it gave 1 to 4 eV, HSE06 missed the measured gap by 0.3 eV on average, and was up to about 1 eV too narrow in ionic ones."}, "notes": ["The change that spin–orbit coupling makes to the gap is from HSE06 made self-consistent with it.", "In our tests on 16 gaps under 4 eV, HSE06 with the coupling was 0.2 eV narrower than measured on average, and it can be 1 eV narrower in an ionic crystal."], "caution": "The crystal's structure or ground state is in some doubt; see the notes after the results.", "values": {"band_gap_eV": 2.22, "gap_type": "direct", "valence_top_at": "H", "conduction_bottom_at": "H", "least_direct_gap_eV": 2.22, "band_gap_with_spin_orbit_eV": 2.05, "least_direct_gap_with_spin_orbit_eV": 2.05}, "structure": {"cell": {"a": 9.079}, "sites": [["Cs", "6b", 0, 0.5, 0.5], ["Ta", "2a", 0, 0, 0], ["Te", "8c", 0.1667, 0.1667, 0.1667]], "relaxed_in": "r²SCAN+rVV10", "starting_structure": "a calculated one, made by putting other elements into a structure from the Materials Project or the Crystallography Open Database and relaxing it with the learned potential PET-OMat"}, "ground_state": {"method": "r²SCAN+rVV10", "program": "dft", "energy_above_hull_meV_per_atom": 62, "band_gap_eV": 1.79, "band_gap_with_spin_orbit_eV": 1.64, "magnetic_order": "none"}, "notes_on_the_results": {"notes": ["The remaining notes are on the crystal's structure and ground state.", "The crystal lies 62 meV per atom above another structure of this formula, one built by analogy with a form of Cs₃TaO₄, in space group Pnma."]}, "run_times": {"this_property": ["HSE06 single point with band energies, 2 runs (8 atoms, 3×3×3 k-mesh): 21 s (bands at 2 k-points) and 22 s (bands at 3 k-points) on 16 vCPUs (Intel Xeon).", "HSE06+SOC single point with band energies (8 atoms, 3×3×3 k-mesh, bands at 2 k-points): 1.8 min on 32 vCPUs (Intel Xeon).", "Together these used 68 vCPU-minutes."]}}